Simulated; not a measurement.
{"formula": "Ni14AlSi", "space_group": "P4/mmm", "property": "Bader charges", "method": {"name": "r²SCAN, with Bader's analysis of the density", "program": "our DFT code", "known_error": "In our tests on over 100 crystals, our DFT code's and VASP's mean charges of an element differed by 0.01 e in the median, and by about 0.3 e at most, in perchlorates, where our DFT code's match a calculation with all the electrons."}, "notes": ["Sites are numbered by element in the order of the structure's list, and are given only where an element's atoms differ by 0.05 e or more.", "A Bader charge is not an oxidation state: in a salt it's usually smaller, and in an alloy it also counts how the atoms share the space.", "Our own script averages the atoms' charges, and gives any maximum of the density on a bond between two like atoms of a non-metal or metalloid to those atoms.", "Electrons between the atoms, as in an electride, count as an atom's unless the density has a maximum there.", "The remaining notes are on the crystal's structure and ground state.", "r²SCAN can give a metal moments that are too large, or that the real one lacks, and can choose the wrong order."], "values": {"mean_charges_e": {"Ni": -0.18, "Al": 2.08, "Si": 0.4}, "charges_of_unlike_sites_e": {"Ni1": 0.03, "Ni2": 0.03, "Ni3": -0.41, "Ni4": -0.02, "Ni5": -0.21}, "mean_basin_volumes_Å3": {"Ni": 11.0, "Al": 4.8, "Si": 11.0}}, "structure": {"cell": {"a": 4.945, "c": 6.954}, "sites": [["Ni", "1a", 0, 0, 0], ["Ni", "1c", 0.5, 0.5, 0], ["Ni", "2e", 0, 0.5, 0.5], ["Ni", "2f", 0, 0.5, 0], ["Ni", "8r", 0.2524, 0.2524, 0.2487], ["Al", "1b", 0, 0, 0.5], ["Si", "1d", 0.5, 0.5, 0.5]], "relaxed_in": "r²SCAN", "starting_structure": "a calculated one from the Alexandria database"}, "ground_state": {"method": "r²SCAN", "program": "our DFT code", "energy_above_hull_meV_per_atom": 32, "magnetic_order": "ferromagnetic"}, "run_times": {"this_property": ["Our DFT code, r²SCAN single point with Bader charges (16 atoms, 1,280 k-points, spin-polarised): 2.6 min on 16 vCPUs (Intel Xeon)."]}}